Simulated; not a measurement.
{"formula": "DyNi2Si2", "space_group": "I4/mmm", "property": "optical response and colour of a metal", "method": {"name": "r²SCAN", "program": "our DFT code", "known_error": "In our tests on 21 metals, its reflectance near 633 nm missed the measured one by 4 percentage points in the median, but by 19 to 28 in copper, TiN and AuAl₂, and in an earlier test by 38 in VN."}, "notes": ["The spectrum is that of independent particles, without local fields or spin–orbit coupling. The free electrons' damping isn't calculated, but taken as 0.1 eV. The transitions between bands are smeared by 0.1 eV, and their lifetimes, which would smooth peaks and dips, are left out.", "A reflectance is a flat surface's at normal incidence, and the colour is that of its mirror reflection in daylight. They and ε are means over polarisations. The film is free-standing and has that mean ε, and the sunlight is AM1.5G. The sphere is far smaller than the wavelength, and a value for a range is a mean over photon energy.", "The 4f electrons of Dy are held in the core, so every transition from or to them is missing.", "The lowest plasmon is taken as the first energy at which ε₁ rises through zero with an ε₂ under 2, or under 5 if that zero is sharp. The strongest peak of energy loss can lie far higher. Over 8 eV ε₁ often grazes zero, so the plasmon can be many eV wide, and another zero could have counted. Its energy hasn't been tested against measurement.", "The remaining notes are on the crystal's structure and ground state.", "Dy is calculated as trivalent, with its 4f electrons held in the core, so their moment and levels are left out. Its PAW file is pslibrary's, regenerated with an added f projector that was set by agreement with VASP."], "structure": {"cell": {"a": 3.94, "c": 9.473}, "sites": [["Dy", "2a", 0, 0, 0], ["Ni", "4d", 0, 0.5, 0.25], ["Si", "4e", 0, 0, 0.3723]], "relaxed_in": "r²SCAN", "starting_structure": "a calculated one from the Materials Project"}, "values": {"unscreened_plasma_energy_of_free_electrons_eV": 5.11, "least_unscreened_plasma_energy_over_polarisations_eV": 4.61, "polarisation_of_plasmon_and_onset": "along c", "lowest_plasmon_eV": 17.04, "interband_onset_eV": null, "reflectance_percent": {"450 nm": 38, "550 nm": 38, "633 nm": 49, "650 nm": 50}, "permittivity_at_633_nm": {"ε1": -1.6, "ε2": 9.8}, "interband_ε2": {"0.5 eV": 53, "0.75 eV": 42, "1 eV": 24, "1.25 eV": 15, "1.5 eV": 13, "2 eV": 9.5, "3 eV": 9.8, "5 eV": 7.9}, "plasmonic_quality_−ε1/ε2_at_633_nm": 0.16, "colour_CIELAB": {"L*": 70, "a*": 9, "b*": 3, "C*": 9}, "sunlight_absorbed_by_an_opaque_piece_percent": 42, "daylight_through_a_10_nm_film_percent": 43, "width_of_hyperbolic_range_eV": 0.0, "absorption_of_a_small_sphere_in_water_um2_per_um3": {"400 to 700 nm": 22, "700 to 1350 nm": 7.1}, "mean_interband_ε2_from_800_to_2500_nm": 28}, "ground_state": {"method": "r²SCAN", "program": "our DFT code", "energy_above_hull_meV_per_atom": 0, "magnetic_order_without_4f_moments": "none"}, "notes_on_the_results": {"notes": ["The free electrons' plasma energy is 5.11 eV (4.6 across c and 6.0 along c). The plasmon is given for light polarised along c, where the crystal conducts best. That polarisation's ε₁ first rises through zero at 2.27 eV, but with an ε₂ of 5.3 that is too damped to count as a plasmon. The lowest zero that is sharp, or has little loss, is the plasmon at 17.04 eV.", "Up to 8 eV, the mean ε₂ of the transitions between bands has a local peak of 9.6 at 6.3 eV. For light polarised along c, the ε₂ of the transitions between bands is already over 1 at 0.3 eV, the lowest energy that is looked at, so no onset is given. A clear window, in which it stays under 1 just above the plasmon, is looked for only where the plasmon lies under 5 eV.", "At 633 nm, by axis, ε is −0.04 + 12i across c and −4.7 + 5.9i along c. Depending on the polarisation, it reflects 45% across c and 56% along c, a contrast of 11 points.", "Between 0.5 and 5 eV, a small sphere of it in water absorbs with its most prominent peak at 2.16 eV, where its cross-section for each volume is 25 μm² per μm³ and ε is −1.6 + 5.5i for the polarisation that absorbs most. By 5 eV that cross-section has risen further, to 48. The sphere's plasmon needs ε₁ near −3.5 and a small ε₂.", "From 1.98 eV to 2.27 eV, ε₁ is negative for one polarisation and positive for another, and that is the widest of several such stretches. But to count as hyperbolic it has to be larger in size than ε₂ in both, and no such range is 0.05 eV wide. Within that stretch it comes nearest at 2.24 eV, where ε is 0.95 + 11i across c and −0.46 + 5.3i along c."]}, "run_times": {"this_property": ["Our DFT code, r²SCAN single point with independent-particle optics (5 atoms, 864 k-points, 39 empty bands): 4.8 min on 4 vCPUs (Intel Xeon)."]}}